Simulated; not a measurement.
{"formula": "Mg3(BO3)F3", "space_group": "P6_3/m", "property": "quasiparticle band gap", "method": {"name": "G₀W₀ from r²SCAN, without phonons or spin–orbit coupling", "program": "dft", "known_error": "In our tests on 11 crystals to which it gave over 7 eV, G₀W₀ from r²SCAN missed the measured band gap by 0.45 eV on average and by up to 0.9, and was too wide in all five oxides and too narrow in three of four fluorides."}, "notes": ["Excitons absorb light below this gap: by some tens of meV in a covalent semiconductor, by up to several tenths of an eV in an oxide, and by 1 to 4 eV where molecular ions or separate groups, such as NO₂⁻ or VO₄³⁻, hold them.", "The DFT code gives the quasiparticle levels, and our own scripts extrapolate them in plane waves and k-points and interpolate them onto a denser mesh of k-points.", "Coordinates of k are in the reciprocal axes of the conventional cell."], "caution": "Some of these results are doubtful; see the notes after them.", "structure": {"cell": {"a": 8.806, "c": 3.088}, "sites": [["Mg", "6h", 0.367, 0.0299, 0.25], ["B", "2c", "1/3", "2/3", 0.25], ["O", "6h", 0.1545, 0.6042, 0.25], ["F", "6h", 0.3, 0.2101, 0.25]], "relaxed_in": "r²SCAN", "starting_structure": "a calculated one from the Materials Project"}, "values": {"band_gap_eV": 9.64, "gap_type": "direct, or nearly so", "valence_top_at": "Γ", "conduction_bottom_at": "Γ", "least_direct_gap_eV": 9.64, "numerical_error_eV": 0.11, "quasiparticle_weight_at_valence_top": 0.82, "quasiparticle_weight_at_conduction_bottom": 0.89, "gap_between_the_same_states_in_r²SCAN_eV": 6.57, "gap_between_the_same_states_with_bare_exchange_eV": 16.0}, "ground_state": {"method": "r²SCAN", "program": "dft", "energy_above_hull_meV_per_atom": 0, "band_gap_eV": 6.42, "magnetic_order": "none"}, "notes_on_the_results": {"notes": ["Other k-points, in another valley or along a flat band, lie so near an edge in energy that whether the gap is direct is too close to tell. Taken at face value, the valence band is about as high at K as at Γ.", "In r²SCAN the valence-band top lies elsewhere, at a point near k = (0, 0, 0.26). G₀W₀ puts the band there 0.08 eV below its own top.", "On 63 k-points, with the screening and the empty bands cut off at 100 eV, G₀W₀'s gap is an unconverged 8.94 eV. Extrapolating the mesh, from 20 and 63 points, changes that by −0.01 eV. Extrapolating the basis, by runs with harder PAW files and cutoffs of up to 260 eV on a coarser mesh, and by a remainder that is fitted to higher cutoffs in small cells, changes it by +0.72 eV. The numerical error is about ±0.11 eV, mostly from the basis.", "Leaving out phonons usually makes so wide a gap wider than the real one, but G₀W₀ itself can fall short here, and the two errors then partly cancel: against measured gaps with the phonons' narrowing removed, G₀W₀ from r²SCAN was 0.3 eV too narrow in MgO and 0.9 in LiF."]}, "run_times": {"this_property": ["G₀W₀@r²SCAN quasiparticle energies with their ground state, 4 runs (20 atoms): from 6 s (3 k-points, 543 bands, 100 eV screening cutoff) to 25 s (3 k-points, 1,070 bands, 165 eV screening cutoff) on 4 vCPUs (AMD EPYC), summing to 69 s.", "G₀W₀@r²SCAN quasiparticle energies with their ground state, 2 runs (20 atoms): 22 s (63 k-points, 543 bands, 100 eV screening cutoff) and 30 s (3 k-points, 2,046 bands, 260 eV screening cutoff) on 16 vCPUs.", "r²SCAN single point with band energies (20 atoms, 72 k-points, bands at 16 k-points): 8 s on 4 vCPUs (AMD EPYC).", "Together these used 19 vCPU-minutes."]}}